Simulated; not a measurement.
{"formula": "Cs2PbCdO4", "space_group": "I-4", "property": "refractive index and optical absorption", "method": {"name": "r²SCAN by independent particles, moved to HSE06's gap, without excitons, local fields, phonons or spin–orbit coupling", "program": "dft", "known_error": "In our tests on 54 crystals with direct gaps over 1.2 eV, it missed the refractive index measured below the gap by 3% on average, while Abbe numbers were about a quarter too high, and absorption near the edge was often only half the measured."}, "notes": ["If p, d or f levels of Pb form a band edge, spin–orbit coupling mixes them, which can brighten a weak or forbidden transition, though not one that parity forbids, and can shrink the spread between polarisations.", "The onsets share the error of HSE06's gap. In our tests on 31 oxides and halides of Zn, Cd, Ga, In, Ge, Sn or Sb, HSE06's gap was nearly always narrower than the measured one, by 0.55 eV on average.", "The remaining notes are on the crystal's structure and ground state.", "The gap of an oxide of Zn, Cd, In or tetravalent Sn in r²SCAN is often half the real one."], "structure": {"cell": {"a": 6.514, "c": 8.231}, "sites": [["Cs", "2a", 0, 0, 0], ["Cs", "2c", 0, 0.5, 0.25], ["Pb", "2b", 0, 0, 0.5], ["Cd", "2d", 0, 0.5, 0.75], ["O", "8g", 0.1396, 0.2361, 0.6292]], "relaxed_in": "r²SCAN", "starting_structure": "a calculated one from the Alexandria database"}, "values": {"refractive_index_at_long_wavelengths": 1.98, "electronic_permittivity": 3.91, "refractive_index_at_589_nm": 2.13, "refractive_index_at_589_nm_by_polarisation": {"across c": 2.14, "along c": 2.13}, "birefringence_at_long_wavelengths": 0.064, "birefringence_at_589_nm": 0.009, "abbe_number": null, "onset_of_direct_absorption_at_1_per_μm_eV": 2.37, "onset_above_band_gap_eV": 0.03, "onset_of_direct_absorption_at_10_per_μm_eV": 2.98, "direct_absorption_at_589_nm_per_μm": 0, "efficiency_of_an_ideal_solar_cell_0.5_μm_thick_by_direct_absorption_percent": 14.4}, "ground_state": {"method": "r²SCAN", "program": "dft", "energy_above_hull_meV_per_atom": 50, "magnetic_order": "none"}, "notes_on_the_results": {"notes": ["Every transition is moved up by 0.88 eV, which makes the least direct gap 2.33 eV, as in HSE06. That is also its band gap.", "The transition across r²SCAN's least direct gap, at Γ, is weak: its Kane energy 2|p|²/m is 0.89 eV, as a mean over polarisations (0.00 across c and 2.7 along c). The first transition at that point whose mean Kane energy is 1 eV or more lies 0.34 eV higher.", "Some polarisation reaches 1 per μm at 2.33 eV, and at 2.67 eV all of them do, a spread of 0.34 eV. By axis, it is first reached at 2.67 eV across c and 2.33 eV along c.", "Up to 9 eV, the mean ε₂, smoothed by 0.1 eV, has peaks of 3.6 at 3.9 eV and 2.3 at 6.0 eV.", "The mean index rises by 0.1880 from 656 to 486 nm, for an Abbe number of 6.0, which doesn't count, since the crystal absorbs at or near those wavelengths.", "Sunlight (AM1.5G) offers 8.4 mA/cm² above the band gap of 2.33 eV, of which a film 500 nm thick on a mirror, with no reflection at its front, absorbs 7.7. With only the radiative loss of a perfect absorber with that gap, a film's efficiency would be 14.4%."]}, "run_times": {"this_property": ["HSE06 single point with band energies (8 atoms, 108 k-points, bands at 2 k-points): 28 s on 16 vCPUs (Intel Xeon).", "r²SCAN single point with independent-particle optics (8 atoms, 108 k-points, 72 bands, k·p interpolation between the k-points): 40 s on 4 vCPUs (Intel Xeon).", "r²SCAN single point with independent-particle optics (8 atoms, 108 k-points, 1 k-point for the optics, 13 empty bands): 17 s on 4 vCPUs (Intel Xeon).", "Together these used 11 vCPU-minutes."]}}